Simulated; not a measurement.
{"formula": "FeCl3", "space_group": "P312", "property": "dielectric response", "method": {"name": "r²SCAN+U+rVV10 (U = 2.5 eV on Fe) finite displacements for the vibrations and the Born charges, by forces and Berry phases, and HSE06 perturbation theory for the electronic permittivity, at 0 K, in its magnetic order", "program": "dft", "known_error": "In our tests of this method on magnetic insulators in which HSE06 gave a value, most of them with a U, the electronic permittivity was typically 5% from the measured one (12 crystals, whose mean errors reached 10%), and the static one typically 7% (15, many measured at room temperature, whose mean errors reached 21%), but no tested crystal was made of layers or chains."}, "notes": ["Perturbation theory here doesn't take r²SCAN with spin, so the electronic permittivity is HSE06's, on the same structure.", "The indices and the reflectance, at normal incidence, hold well below the gap and above the vibrations, and the polarisability is by Clausius and Mossotti's relation. A single permittivity is a mean over directions, and the single index and the reflectance follow from the mean electronic permittivity. The principal indices are listed lowest first, and the birefringence is their spread.", "Tensors have x along a and y in the plane of a and b, and a Born tensor is that of the atom at its site's listed position, with a row for each direction of the field. An element's sites are numbered in the structure's order.", "The listed frequencies are harmonic, at Γ and transverse, with each degenerate set given once. Stability away from Γ wasn't calculated.", "The static permittivity is for a cell that keeps its shape, so it leaves out any part from a piezoelectric strain.", "The remaining notes are on the crystal's structure and ground state.", "In our tests on five chlorides and bromides, the gap in r²SCAN with a U was up to 1.5 eV too narrow.", "r²SCAN+U+rVV10 can choose the wrong magnetic order, or give one to a crystal that really has none."], "caution": "Some of these results are doubtful; see the notes after them.", "values": {"static_permittivity": 8.34, "electronic_permittivity": 4.03, "ionic_permittivity": 4.3, "refractive_index": 2.01, "principal_refractive_indices": [1.815, 2.098, 2.098], "birefringence": 0.284, "reflectance_below_the_gap": 0.112, "electronic_polarisability_Å3_per_formula_unit": 11.1, "static_permittivity_tensor": [[10.6, 0, 0], [0, 10.6, 0], [0, 0, 3.79]], "electronic_permittivity_tensor": [[4.4, 0, 0], [0, 4.4, 0], [0, 0, 3.29]], "born_charges_e": [{"site": "Fe1", "mean": 3.18, "tensor": [[3.87, 0, 0], [0, 3.87, 0], [0, 0, 1.8]]}, {"site": "Fe2", "mean": 3.16, "tensor": [[3.85, 0, 0], [0, 3.85, 0], [0, 0, 1.79]]}, {"site": "Fe3", "mean": 3.19, "tensor": [[3.89, 0.01, 0], [-0.01, 3.89, 0], [0, 0, 1.81]]}, {"site": "Fe4", "mean": 3.18, "tensor": [[3.88, -0.01, 0], [0.01, 3.88, 0], [0, 0, 1.8]]}, {"site": "Cl1", "mean": -1.06, "tensor": [[-0.61, 0.01, 0.23], [0.01, -1.96, -0.01], [0.26, 0, -0.6]]}, {"site": "Cl2", "mean": -1.07, "tensor": [[-1.64, -0.59, -0.13], [-0.59, -0.96, 0.23], [-0.13, 0.24, -0.6]]}, {"site": "Cl3", "mean": -1.06, "tensor": [[-1.63, -0.58, -0.12], [-0.58, -0.94, 0.19], [-0.13, 0.22, -0.6]]}], "infrared_active_frequencies_cm-1": [20, 23, 50, 99, 102, 105, 106, 107, 114, 116, 140, 143, 144, 146, 172, 172, 172, 192, 192, 193, 215, 216, 217, 242, 245, 245, 251, 253, 281, 289, 309, 309, 310, 323, 346], "permittivity_that_each_adds": [0.0, 0.0, 0.0, 0.0, 0.0, 0.0, 0.0, 0.0, 0.0, 0.0, 0.63, 1.27, 0.0, 0.0, 0.0, 0.0, 0.0, 0.01, 0.0, 0.0, 0.0, 0.83, 0.02, 0.35, 1.01, 0.0, 0.0, 0.0, 0.0, 0.0, 0.0, 0.0, 0.0, 0.16, 0.0], "other_optical_frequencies_cm-1": [49, 106, 117, 144, 149, 252, 281, 285, 289, 290, 346], "highest_polar_longitudinal_frequency_cm-1": 346}, "structure": {"cell": {"a": 6.067, "c": 17.413}, "sites": [["Fe", "1a", 0, 0, 0], ["Fe", "1c", "1/3", "2/3", 0], ["Fe", "2g", 0, 0, 0.3324], ["Fe", "2i", "2/3", "1/3", 0.3326], ["Cl", "6l", 0.0219, 0.3336, 0.0785], ["Cl", "6l", 0.3331, 0.0199, 0.4107], ["Cl", "6l", 0.3337, 0.0225, 0.7462]], "relaxed_in": "r²SCAN+U+rVV10 (U = 2.5 eV on Fe)", "starting_structure": "a calculated one from the Open Quantum Materials Database"}, "ground_state": {"method": "r²SCAN+U+rVV10", "program": "dft", "energy_above_hull_meV_per_atom": 0, "magnetic_order": "antiferromagnetic"}, "notes_on_the_results": {"notes": ["Of the 4.30 that the ions add to the mean permittivity, 1.27 comes from the vibration at 143 cm⁻¹ (kinetic energy 73% Cl and 27% Fe), 1.01 from that at 245 cm⁻¹ (66% Cl and 34% Fe) and 0.83 from that at 216 cm⁻¹ (96% Cl). The lowest vibration that adds 0.1 or more is at 140 cm⁻¹ (75% Cl and 25% Fe), and adds 0.63. The polar vibrations' mean frequency, weighted by what each adds and taken over inverse squares, is 176 cm⁻¹.", "The lowest optical vibration's kinetic energy is 64% Cl and 36% Fe, and the highest one's 59% Fe and 41% Cl.", "The lowest vibration at Γ, at 20 cm⁻¹, is too near zero to tell whether the crystal would distort.", "For comparison, the crystal was relaxed again and calculated wholly in PBEsol, with a U of 3.5 eV on Fe, without dispersion forces. Its volume there is 7.7% larger. Its gap on the k-mesh is then 1.58 eV. That gives a mean electronic permittivity of 4.37 and a static one of 8.79, with the lowest vibration at 6 cm⁻¹. That relaxation, and any run in PBEsol with phonons or Berry phases, count in this record's times, but not in its values."]}, "run_times": {"this_property": ["r²SCAN+U+rVV10 finite-difference Γ-point phonons with their ground state (48 atoms, 25 k-points, spin-polarised): 32 min on 16 vCPUs (Intel Xeon).", "r²SCAN+U+rVV10 single point with Berry-phase polarisation, 25 runs (48 atoms, 50 k-points, spin-polarised): 51 s to 4.2 min each on 16 vCPUs, summing to 73 min.", "HSE06 single point (48 atoms, 9 k-points, spin-polarised): 3.1 min on 16 vCPUs (Intel Xeon).", "HSE06 DFPT permittivity and Born charges with their ground state (48 atoms, 9 k-points, further k-points of its own for the field's response, spin-polarised): 34 min on 32 vCPUs (AMD EPYC).", "PBEsol+U single point (48 atoms, 16 k-points, spin-polarised): 14 s on 16 vCPUs (Intel Xeon).", "PBEsol+U relaxation, 3 runs (48 atoms, spin-polarised): from 42 s (16 k-points, 2 steps) to 67 s (36 k-points, 2 steps) on 16 vCPUs (Intel Xeon), summing to 2.8 min.", "PBEsol+U single point with band energies, 2 runs (48 atoms, 36 k-points, spin-polarised): 43 s (bands at 14 k-points) and 1.7 min (bands at 27 k-points) on 16 vCPUs (Intel Xeon).", "PBEsol+U DFPT Γ-point phonons, permittivity and Born charges with their ground state (48 atoms, 25 k-points, further k-points of its own for the field's response, spin-polarised): 15 min on 16 vCPUs (Intel Xeon).", "Together these used 52 vCPU-hours."]}}